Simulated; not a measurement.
{"formula": "Ni7Al3", "space_group": "C2/m", "property": "Bader charges", "method": {"name": "r²SCAN, with Bader's analysis of the density", "program": "our DFT code", "known_error": "In our tests on over 100 crystals, our DFT code's and VASP's mean charges of an element differed by 0.01 e in the median, and by about 0.3 e at most, in perchlorates, where our DFT code's match a calculation with all the electrons."}, "notes": ["Sites are numbered by element in the order of the structure's list, and are given only where an element's atoms differ by 0.05 e or more.", "A Bader charge is not an oxidation state: in a salt it's usually smaller, and in an alloy it also counts how the atoms share the space.", "Our own script averages the atoms' charges, and gives any maximum of the density on a bond between two like atoms of a non-metal or metalloid to those atoms.", "Electrons between the atoms, as in an electride, count as an atom's unless the density has a maximum there."], "caution": "The crystal's structure or ground state is in some doubt; see the notes after the results.", "structure": {"cell": {"a": 12.79, "b": 3.638, "c": 4.961, "beta": 105.58}, "sites": [["Ni", "2a", 0, 0, 0], ["Ni", "4i", 0.2026, 0, 0.6151], ["Ni", "4i", 0.3959, 0, 0.1805], ["Ni", "4i", 0.402, 0, 0.6839], ["Al", "2c", 0, 0, 0.5], ["Al", "4i", 0.1945, 0, 0.1211]], "relaxed_in": "r²SCAN", "starting_structure": "a calculated one from the Open Quantum Materials Database"}, "values": {"mean_charges_e": {"Ni": -0.85, "Al": 1.99}, "charges_of_unlike_sites_e": {"Ni1": -0.84, "Ni2": -1.04, "Ni3": -0.93, "Ni4": -0.6}, "mean_basin_volumes_Å3": {"Ni": 13.6, "Al": 5.2}}, "ground_state": {"method": "r²SCAN", "program": "our DFT code", "energy_above_hull_meV_per_atom": 21, "magnetic_order": "antiferromagnetic", "kind_of_order_is_decided_in_this_method": false}, "notes_on_the_results": {"notes": ["The remaining notes are on the crystal's structure and ground state.", "Learned potentials relaxed some other structures of this formula and put them higher, and DFT didn't calculate them, so one may still be lower.", "The magnetic order is undecided, since the lowest states are too close to rank with confidence. Only some starts reach its moments, and DFT often gives such a metal moments that the real one lacks, so this one's may not be real."]}, "run_times": {"this_property": ["Our DFT code, r²SCAN single point with Bader charges (20 atoms, 480 k-points, spin-polarised): 1.8 min on 16 vCPUs (AMD EPYC)."]}}